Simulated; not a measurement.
{"reaction": "Y(SiH3)3 → Y(SiH3)2 + SiH3", "what": "Loss of SiH3 from tris(silyl)yttrium as a radical, in the gas", "ligands": {"SiH3": "silyl"}, "about": "Each species is calculated as one uncharged molecule in vacuum, in its lowest form found, whatever its form in a real solid, liquid or vapour. Molecules are chosen to fill series, and some have never been made.", "series": ["Loss of SiH3 from M(SiH3)3 as a radical, in the gas", "Loss of X from YX3 as a radical, in the gas", "Loss of SiH3 from Y(SiH3)Z2 as a radical, in the gas"], "method": {"program": "The DFT code, in Gaussian basis sets, with all electrons and scalar relativity (X2C).", "structures": "Shapes, conformers and spins were searched with the learned potential OrbMol-v2. The lowest few of each spin were then relaxed in PBE0-D3(BJ), which also gave the harmonic vibrations. That used x2c-TZVPPall on C and H, and the energies' basis on other atoms.", "energies": "Single points on those structures, each with a search for lower electronic states, in x2c-TZVPPall (quadruple zeta from K on) with added diffuse functions, and with no counterpoise correction. Open shells are unrestricted, and so is a singlet where that lowers it. Each species has the spin that is lowest in ωB97M-V, which is the main method. ωB97M(2) is a double hybrid. Its second-order term can fail badly for a partly filled d shell, above all in the first row.", "CCSD(T)": "On restricted Hartree–Fock orbitals, in x2c-TZVPPall, plus MP2's change on going to x2c-QZVPPall with added diffuse functions. Hf to Hg instead have cc-pwCVTZ-PP and cc-pwCVQZ-PP, with core potentials. The valence is correlated, with any shells just under it, and the rest is frozen. It isn't extrapolated to a complete basis.", "thermal_terms": "An ideal gas at 1 bar, of rigid rotors with PBE0-D3(BJ)'s unscaled harmonic vibrations. The entropy of modes under about 100 cm⁻¹ is damped by Grimme's formula. Only one conformer counts, so entropies and free energies of floppy molecules are rough. All the methods share these terms, and the spin–orbit shift.", "charges_and_bond_orders": "Intrinsic charges and spin populations come from the DFT code's own form of intrinsic atomic orbitals, and bond orders are Wiberg–Mayer indices in similar orbitals.", "spin_orbit_coupling": "Its shift is that of self-consistent two-component PBE0, in a triple-zeta basis with spin–orbit core potentials on heavy atoms. A light degenerate radical has its first-order lowering instead, and a free F, Cl or Br atom has its hydride's shift plus that lowering (an atom's from the DFT code's built-in PBE atom)."}, "check_against_measurements": "This reaction counts as unchecked, as the check had too few cases like it. On 30 measured transition metals' bond enthalpies (nearly all to F, Cl or methyl, and none of them to Zr or Hf), ωB97M-V is off by a mean of 18 kJ/mol (4.8%), and passes the marks that were set beforehand.", "check_of_the_search": "Of 139 random reactions that were searched again, with 2.5 times the effort and other random starts, 0 of 263 species and 2 of 32 saddles came out over 4 kJ/mol lower. The largest fall in a barrier was 41 kJ/mol (13%). The reaction enthalpies moved by a mean of 0.1 kJ/mol (0.04%). That leaves out 1 whose repeat hadn't ended.", "products_less_reactants": {"enthalpy_at_298_K_kJ_per_mol": {"ωB97M-V": 239.7, "PBE0-D3(BJ)": 229.0, "r²SCAN-D4": 219.4, "ωB97M(2)": 232.4, "CCSD(T)": 242.6}, "agreement": "The 5 values agree on its sign. They span 23 kJ/mol, or 10% of ωB97M-V's.", "its_parts_kJ_per_mol": {"ωB97M-V electronic energy": 245.1, "spin–orbit shift": 0.0, "PBE0-D3(BJ) zero-point energy": -4.8, "heating to 298 K": -0.6}, "PBE0-D3(BJ)_entropy_at_298_K_J_per_mol_K": 138, "ωB97M-V_Gibbs_energy_at_1_bar_kJ_per_mol": {"298 K": 198, "500 K": 168, "700 K": 138}, "D3(BJ)_dispersion's_part_of_PBE0's_value_kJ_per_mol": 2.8}, "the_broken_bond_in_PBE0-D3(BJ)": {"ligand": "SiH3", "distances_Å": {"Y–Si": 2.883}, "bond_order": 0.84, "relaxed_force_constant_N_per_m": 85, "ligand's_intrinsic_charge_e": -0.4, "ligand's_Bader_charge_e": -0.61, "electronic_energy_to_part_the_unrelaxed_fragments_kJ_per_mol": 241, "their_relaxation_afterwards_kJ_per_mol": {"the rest": -1, "the ligand": -8}}, "ceilings_on_the_rate": {"method": "A rough ceiling, as no path was searched: the equilibrium constant, times the rate at which the two products would rejoin if every collision of hard spheres 5 Å across did so, and at most kT/h. A barrier to rejoining, a change of spin or the need to line up makes the real rate lower, perhaps by powers of ten. It's the forward rate alone, in the high-pressure limit, so a small molecule at a reactor's pressure can be far slower, and a surface far faster. The rates aren't checked against measurements, and an error of 10 kJ/mol changes one 8-fold at 300 °C. The methods share their entropies, whose error can be tenfold too, and isn't in the spread.", "200 °C": {"log10_of_the_rate_per_s": {"ωB97M-V": -9.1, "PBE0-D3(BJ)": -7.9, "r²SCAN-D4": -6.9, "ωB97M(2)": -8.3, "CCSD(T)": -9.4}, "spread_across_methods_in_powers_of_ten": 2.6, "in_ωB97M-V": {"set_by": "the products' parting", "ΔH_kJ_per_mol": 237, "log10_of_the_prefactor_of_exp(−ΔH/RT)_per_s": 17.1}}, "300 °C": {"log10_of_the_rate_per_s": {"ωB97M-V": -4.5, "PBE0-D3(BJ)": -3.5, "r²SCAN-D4": -2.6, "ωB97M(2)": -3.8, "CCSD(T)": -4.7}, "spread_across_methods_in_powers_of_ten": 2.1, "in_ωB97M-V": {"set_by": "the products' parting", "ΔH_kJ_per_mol": 236, "log10_of_the_prefactor_of_exp(−ΔH/RT)_per_s": 17.0}}, "400 °C": {"log10_of_the_rate_per_s": {"ωB97M-V": -1.2, "PBE0-D3(BJ)": -0.4, "r²SCAN-D4": 0.3, "ωB97M(2)": -0.7, "CCSD(T)": -1.5}, "spread_across_methods_in_powers_of_ten": 1.8, "in_ωB97M-V": {"set_by": "the products' parting", "ΔH_kJ_per_mol": 234, "log10_of_the_prefactor_of_exp(−ΔH/RT)_per_s": 16.9}}}, "species": [{"species": "Y(SiH3)3", "name": "tris(silyl)yttrium", "formula": "H9Si3Y", "spin": "singlet", "starts_relaxed": {"by the learned potential": 16, "by DFT, until clearly higher": 3}, "in_PBE0-D3(BJ)": {"bonds_to_the_centre": [{"ligand": "SiH3", "count": 3, "distances_Å": {"Y–Si": 2.882}, "bond_order": 0.84, "relaxed_force_constant_N_per_m": 85, "ligand's_intrinsic_charge_e": -0.41}], "angles_degrees": {"Si–Y–Si": [116, 117]}, "centre's_charge_e": {"intrinsic": 1.21, "Bader": 1.81}, "dipole_moment_D": 3.13, "highest_filled_level_eV": -6.66, "orbital_gap_eV": 3.88, "zero_point_energy_kJ_per_mol": 178.9, "entropy_at_298_K_J_per_mol_K": 464, "strongest_harmonic_infrared_bands_[cm⁻¹,km/mol]": [[826, 837], [931, 195], [2133, 232], [2145, 177], [2153, 441]], "atoms_Å": "Y 0.000 0.000 0.000; Si -1.477 -1.334 -2.084; H -0.656 -2.252 -2.937; H -2.146 -0.391 -3.036; H -2.590 -2.192 -1.557; Si -0.888 2.659 0.670; H -0.474 3.677 -0.349; H -0.349 3.174 1.971; H -2.376 2.800 0.778; Si 2.846 -0.454 0.055; H 3.463 -0.494 -1.310; H 3.218 -1.768 0.677; H 3.631 0.570 0.817"}}, {"species": "Y(SiH3)2", "name": "bis(silyl)yttrium", "formula": "H6Si2Y", "spin": "doublet", "⟨S²⟩_in_ωB97M-V": 0.751, "starts_relaxed": {"by the learned potential": 16, "by DFT, until clearly higher": 3}, "in_PBE0-D3(BJ)": {"bonds_to_the_centre": [{"ligand": "SiH3", "count": 2, "distances_Å": {"Y–Si": 2.87}, "bond_order": 0.86, "relaxed_force_constant_N_per_m": 86, "ligand's_intrinsic_charge_e": -0.4}], "angles_degrees": {"Si–Y–Si": [119]}, "centre's_charge_e": {"intrinsic": 0.8, "Bader": 1.2}, "centre's_intrinsic_spin_population": 1.0, "dipole_moment_D": 4.22, "highest_filled_level_eV": -4.89, "orbital_gap_eV": 2.49, "zero_point_energy_kJ_per_mol": 118.7, "entropy_at_298_K_J_per_mol_K": 386, "strongest_harmonic_infrared_bands_[cm⁻¹,km/mol]": [[824, 477], [843, 130], [931, 102], [2131, 380], [2156, 166]], "atoms_Å": "Y 0.000 0.000 0.000; Si 2.525 1.240 -0.569; H 2.666 1.659 -2.004; H 3.724 0.386 -0.295; H 2.755 2.499 0.215; Si -0.018 -2.691 0.995; H -0.739 -2.825 2.305; H -0.721 -3.652 0.081; H 1.331 -3.295 1.231"}}, {"species": "SiH3", "name": "silyl radical", "formula": "H3Si", "smiles": "[SiH3]", "spin": "doublet", "⟨S²⟩_in_ωB97M-V": 0.751}], "run_times": ["search over shapes, conformers and spins, with the learned potential OrbMol-v2, 3 runs (4 to 13 atoms): 11 to 36 s each on 4 vCPUs (AMD EPYC).", "PBE0-D3(BJ) relaxations and vibrations, in the DFT code (13 atoms): 261 s on 8 vCPUs (AMD EPYC).", "single points in four functionals, with PBE0's charges and bond orders, in the DFT code (13 atoms): 150 s on 8 vCPUs (AMD EPYC).", "PBE0-D3(BJ) relaxations and vibrations, in the DFT code, 2 runs (4 to 9 atoms): 9 to 833 s each on 4 vCPUs (AMD EPYC).", "single points in four functionals, with PBE0's charges and bond orders, in the DFT code, 2 runs (4 to 9 atoms): 11 to 263 s each on 4 vCPUs (AMD EPYC).", "PBE0 single points without and with spin–orbit coupling, in the DFT code, 3 runs (4 to 13 atoms): 4 to 112 s each on 4 vCPUs (AMD EPYC).", "CCSD(T) in a triple-zeta basis, and MP2 in a quadruple-zeta one, in the DFT code (13 atoms): 58 s on 16 vCPUs (AMD EPYC).", "CCSD(T) in a triple-zeta basis, and MP2 in a quadruple-zeta one, in the DFT code (9 atoms): 252 s on 8 vCPUs (AMD EPYC).", "CCSD(T) in a triple-zeta basis, and MP2 in a quadruple-zeta one, in the DFT code (4 atoms): 4 s on 4 vCPUs (AMD EPYC).", "PBE0-D3(BJ) single points of the two unrelaxed fragments, in the DFT code (9 atoms): 21 s on 4 vCPUs (AMD EPYC)."]}